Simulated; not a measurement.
{"formula": "Mg2NiO3", "space_group": "C2/m", "property": "dielectric response", "method": {"name": "r²SCAN+U (U = 2.4 eV on Ni) finite displacements for the vibrations and the Born charges, by forces and Berry phases, and HSE06 perturbation theory for the electronic permittivity, at 0 K, in its magnetic order", "program": "dft", "known_error": "In our tests of this method on magnetic insulators in which HSE06 gave a value, most of them with a U, the electronic permittivity was typically 5% from the measured one (12 crystals, whose mean errors reached 10%), and the static one typically 7% (15, many measured at room temperature, whose mean errors reached 21%)."}, "notes": ["The indices and the reflectance, at normal incidence, hold well below the gap and above the vibrations, and the polarisability is by Clausius and Mossotti's relation. A single permittivity is a mean over directions, and the single index and the reflectance follow from the mean electronic permittivity. The principal indices are listed lowest first, and the birefringence is their spread.", "Tensors have x along a and y in the plane of a and b, and a Born tensor is that of the atom at its site's listed position, with a row for each direction of the field. An element's sites are numbered in the structure's order.", "The listed frequencies are harmonic, at Γ and transverse, with each degenerate set given once. Stability away from Γ wasn't calculated.", "The remaining notes are on the crystal's structure and ground state.", "In our tests on oxides of divalent Mn or Ni, the gap in r²SCAN with a U was mostly too narrow, by up to 1.8 eV.", "r²SCAN+U can choose the wrong magnetic order, or give one to a crystal that really has none."], "caution": "Some of these results are doubtful; see the notes after them.", "values": {"static_permittivity": 10.0, "electronic_permittivity": 3.51, "ionic_permittivity": 6.53, "refractive_index": 1.87, "principal_refractive_indices": [1.867, 1.876, 1.876], "birefringence": 0.01, "reflectance_below_the_gap": 0.092, "electronic_polarisability_Å3_per_formula_unit": 6.02, "static_permittivity_tensor": [[9.92, 0, 0.04], [0, 9.94, 0], [0.04, 0, 10.2]], "electronic_permittivity_tensor": [[3.52, 0, 0], [0, 3.52, 0], [0, 0, 3.48]], "born_charges_e": [{"site": "Mg1", "mean": 2.12, "tensor": [[1.87, 0, -0.01], [0, 2.16, 0], [0.01, 0, 2.34]]}, {"site": "Mg2", "mean": 2.0, "tensor": [[2.16, 0, 0.01], [0, 2.15, 0], [-0.01, 0, 1.67]]}, {"site": "Mg3", "mean": 2.12, "tensor": [[2.09, 0, 0.01], [0, 1.95, 0], [-0.01, 0, 2.34]]}, {"site": "Ni", "mean": 1.87, "tensor": [[1.95, 0, 0], [0, 1.95, 0], [0, 0, 1.71]]}, {"site": "O1", "mean": -2.03, "tensor": [[-1.91, 0, -0.19], [0, -2.15, 0], [-0.17, 0, -2.03]]}, {"site": "O2", "mean": -2.01, "tensor": [[-2.07, -0.13, 0.09], [-0.09, -1.95, -0.16], [0.08, -0.15, -2.01]]}], "infrared_active_frequencies_cm-1": [242, 242, 267, 281, 325, 348, 390, 400, 401, 405, 409, 422, 425, 469, 484, 499, 512, 537], "permittivity_that_each_adds": [0.01, 0.01, 0.03, 0.01, 0.0, 0.02, 1.29, 0.65, 1.55, 1.69, 0.27, 0.62, 0.3, 0.01, 0.05, 0.01, 0.0, 0.0], "other_optical_frequencies_cm-1": [216, 239, 249, 317, 367, 367, 396, 397, 401, 413, 462, 488, 506, 528, 575], "highest_polar_longitudinal_frequency_cm-1": 688}, "structure": {"cell": {"a": 5.144, "b": 8.91, "c": 5.127, "beta": 109.53}, "sites": [["Mg", "2a", 0, 0, 0], ["Mg", "2d", 0, 0.5, 0.5], ["Mg", "4g", 0, 0.3317, 0], ["Ni", "4h", 0, 0.1664, 0.5], ["O", "4i", 0.2524, 0, 0.7525], ["O", "8j", 0.25, 0.3341, 0.7524]], "relaxed_in": "r²SCAN+U (U = 2.4 eV on Ni)", "starting_structure": "a calculated one from the Alexandria database"}, "ground_state": {"method": "r²SCAN+U", "program": "dft", "energy_above_hull_meV_per_atom": 7, "magnetic_order": "antiferromagnetic"}, "notes_on_the_results": {"notes": ["Perturbation theory here doesn't take r²SCAN with spin, so the electronic permittivity is HSE06's, on the same structure. The field's k-mesh was a little too coarse. So HSE06's response is corrected by half of the change that PBEsol+U shows from that mesh to a converged one, since HSE06's electronic permittivity changed by about that share in our tests. Uncorrected, the mean electronic permittivity is 3.48.", "Of the 6.53 that the ions add to the mean permittivity, 1.69 comes from the vibration at 405 cm⁻¹ (kinetic energy 53% O and 42% Mg), 1.55 from that at 401 cm⁻¹ (57% O and 37% Mg) and 1.29 from that at 390 cm⁻¹ (81% O and 14% Mg). The polar vibrations' mean frequency, weighted by what each adds and taken over inverse squares, is 404 cm⁻¹.", "The lowest optical vibration's kinetic energy is 96% Ni, and the highest one's 100% O.", "The structure's symmetry forbids piezoelectricity.", "For comparison, the crystal was relaxed again and calculated wholly in PBEsol, with a U of 6.2 eV on Ni. Its volume there is 0.3% larger. That gives a mean electronic permittivity of 3.87 and a static one of 10.7, with the lowest vibration at 211 cm⁻¹. That relaxation, and any run in PBEsol with phonons or Berry phases, count in this record's times, but not in its values."]}, "run_times": {"this_property": ["r²SCAN+U finite-difference Γ-point phonons with their ground state (24 atoms, 45 k-points, spin-polarised): 24 min on 16 vCPUs (AMD EPYC).", "r²SCAN+U single point with Berry-phase polarisation, 23 runs (24 atoms, 75 k-points, spin-polarised): 73 s to 3.5 min each on 16 vCPUs (AMD EPYC), summing to 43 min.", "HSE06 single point (24 atoms, 12 k-points, spin-polarised): 22 s on 16 vCPUs (AMD EPYC).", "HSE06 DFPT permittivity and Born charges with their ground state (24 atoms, 12 k-points, spin-polarised): 29 min on 16 vCPUs (AMD EPYC).", "PBEsol+U single point (24 atoms, 45 k-points, spin-polarised): 21 s on 4 vCPUs (AMD EPYC).", "PBEsol+U single point, 2 runs (24 atoms, 196 k-points, spin-polarised): 15 s each on 16 vCPUs (AMD EPYC).", "PBEsol+U single point with band energies, 6 runs (24 atoms, 196 k-points, spin-polarised): from 19 s (bands at 66 k-points) to 28 s (bands at 79 k-points) on 16 vCPUs (AMD EPYC), summing to 2.4 min.", "PBEsol+U DFPT permittivity and Born charges with their ground state, 2 runs (24 atoms, spin-polarised): 73 s (12 k-points) and 5.6 min (45 k-points, 288-point k-mesh for the field's response in a reduced basis) on 16 vCPUs (AMD EPYC).", "PBEsol+U relaxation (24 atoms, 45 k-points, spin-polarised, 5 steps): 11 s on 16 vCPUs (AMD EPYC).", "PBEsol+U DFPT Γ-point phonons, permittivity and Born charges with their ground state (24 atoms, 45 k-points, 96-point k-mesh for the field's response in a reduced basis, spin-polarised): 20 min on 16 vCPUs (AMD EPYC).", "Together these used 34 vCPU-hours."]}}